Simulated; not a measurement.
{"formula": "LiZn(CO3)(OH)", "space_group": "Pmn2_1", "property": "point defect", "of": {"defect": "Mg on Li's site"}, "method": {"name": "HSE06 supercell at one k-point, with the atoms held where r²SCAN left them after a search in PBEsol, and corrected for its size", "program": "VASP 6.6.1, with our DFT code for the band gap and the permittivities, and pydefect 0.10.1 for the correction"}, "notes": ["Charges from +1 to −1 were calculated, in a supercell of 96 atoms whose images lie 10.6 Å apart. There, at one mean-value k-point, away from Γ, VASP relaxed eleven defect structures with PBEsol, and then, with r²SCAN, the best at each charge that the defect held. A relaxation stops, often at its first step in the second functional, once it is predicted to gain under 4 meV more in the first or 8 meV in the second, and that gain is counted. One that runs out of steps may have up to 50 meV left. The size correction (after Kumagai and Oba) uses a static permittivity of 4.6 to 7.7 by axis.", "This Mg has its usual valence at a charge of +1, so at −1 the last electrons may be trapped on the host's atoms beside it, or lie in its own 3s shell. Only the nearest neighbours are listed, so longer bonds may be left out.", "The remaining notes are on the crystal's structure and ground state.", "The gap in r²SCAN is typically 20 to 30% too narrow, by our tests."], "caution": "Some of these results are doubtful; see the notes after them.", "structure": {"cell": {"a": 3.305, "b": 5.292, "c": 9.531}, "sites": [["Li", "2a", 0, 0.1668, 0], ["Zn", "2a", 0, 0.4295, 0.338], ["H", "2a", 0, 0.6283, 0.029], ["C", "2a", 0, 0.9413, 0.2715], ["O", "2a", 0, 0.1485, 0.1996], ["O", "2a", 0, 0.5258, 0.9436], ["O", "2a", 0, 0.728, 0.2079], ["O", "2a", 0, 0.9549, 0.4061]], "relaxed_in": "r²SCAN", "starting_structure": "a calculated one from the Open Quantum Materials Database"}, "values": {"host_band_gap_eV": 5.92, "stable_charges": null, "transition_levels": [{"charges": "+1/-1", "above_valence_band_eV": null, "below_conduction_band_eV": null}]}, "ground_state": {"method": "r²SCAN", "program": "our DFT code", "energy_above_hull_meV_per_atom": 0, "magnetic_order": "none"}, "notes_on_the_results": {"notes": ["VASP then ran HSE06 on three of the defect's structures and on the perfect cell, with the atoms held. Those are the states that were stable in r²SCAN or might become so, and the hybrid hasn't tested any other charge. The valence-band top is the perfect cell's highest level, moved by r²SCAN's step from its k-point to the true top, and the gap of 5.9 eV is HSE06's by our DFT code.", "As the Fermi level rises through the gap, the defect's charge seems to go from +1 to −1. (+1/−1) isn't settled: at a charge of 0, the study in r²SCAN, with self-interaction taken out, traps its electron, and the hybrid binds it less than that study does, and by under 0.6 eV if at all, on a structure from that study. Whatever that state's energy, the charges +1 and −1 cross 5.45 eV above the valence-band top and 0.48 eV below the conduction-band bottom, so the donor level is at least that deep. The charge of −1 may not be stable at all, since the state at a charge of 0 may lie lower.", "Counting from the valence-band top, the study from r²SCAN's energies, in the same gap, has (+1/0) at 4.21 eV. That study's energy at a charge of 0 isn't plain r²SCAN's, whose self-interaction tends to spread a carrier. The trapped electron's energy is taken from its orbital, as calculated in the same structure without that carrier. Not all of that study's levels are settled.", "At a charge of +1, it has 4 O at 1.92 to 1.98 Å, where Li had 4 O at 1.90 to 1.99 Å. At a charge of −1, it has 4 O at 1.98 to 2.14 Å, where Li had 4 O at 1.90 to 1.99 Å, and lies 0.4 Å off the site, and one O atom has moved 1.3 Å off its site.", "With self-interaction taken out, the study in r²SCAN traps an electron 1.71 eV from the conduction-band bottom, at a charge of 0. Methods can differ by half an eV or more on such a carrier, even on one structure.", "At a charge of −1 the extra electrons spread widely from each of the search's usual starting structures that settled in PBEsol, whose conduction band lies too low. So four distorted starting structures were relaxed again at a k-point where that band lies 0.72 eV higher. The lowest structure that kept those electrons localised was relaxed in r²SCAN at the usual k-point, and kept them there too.", "These further numbers aren't settled. A state at a charge of 0 isn't counted, since a carrier is bound less than in r²SCAN with its self-interaction taken out. If it is counted, then by HSE06's own states, at +1, 0 and −1, the metastable (+1/0) lies 0.42 eV below the conduction-band bottom.", "No starting structure put a second electron into the first one's distortion, so a state with two may lie lower than any here, which would deepen its level or add one.", "HSE06 often makes so wide a gap too narrow, by a few tenths of an eV or, in the widest, by over 2 eV, so levels may lie further from one edge or both than is given, and one just inside the true gap may be missed."], "on_the_method": {"known_error": "Twenty donors' levels were 0.13 eV from measured ones on average, but the eight deeper than 0.1 eV were 0.3 off and the worst 1.2."}}, "run_times": {"this_property": ["Our DFT code, r²SCAN single point (16 atoms, 60 k-points): 9 s on 4 vCPUs (Intel Xeon).", "Our DFT code, HSE06 single point with band energies (16 atoms, 30 k-points, bands at 3 k-points): 36 s on 16 vCPUs (AMD EPYC).", "Our DFT code, r²SCAN single point with band energies (16 atoms, 150 k-points, bands at 4 k-points): 14 s on 4 vCPUs (Intel Xeon).", "Our DFT code, r²SCAN DFPT Γ-point phonons, permittivity and Born charges with their ground state (16 atoms, 60 k-points, further k-points of its own for the field's response): 35 s on 16 vCPUs (AMD EPYC).", "pydefect, finite-size charge corrections, 20 runs: 2 to 4 s each on 4 vCPUs, summing to 50 s.", "Its runs, timed or not, include those on the perfect crystal, and the semilocal search for the defect's structures."]}}